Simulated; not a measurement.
{"property": "core-level binding energies and their shifts (XPS)", "surface": "amorphous Si₃N₄ with 4.3 NH₂ and 4.3 NH per nm²", "species": "CF3COOH (trifluoroacetic acid), after a reaction on the surface. It is split into C2F3O2 (bonded to the surface's Si) and H (bonded to the surface's N). Within the adsorbate 1 O–H bond opened. Within the slab 2 Si–N and 1 N–H bonds opened and 1 Si–N and 1 N–H bonds formed.", "structure_from": "r²SCAN+rVV10 in our DFT code relaxed it, after a search with a learned potential. That search was for the whole adsorbate and met this product on the way, so other products may lie lower, and the barrier to it wasn't calculated. In that functional it lies at -2.60 eV from the clean slab and the free adsorbate.", "series": ["Core levels of the products of the adsorption of the carboxylic acids, RCOOH, on amorphous Si₃N₄ with 4.3 NH₂ and 4.3 NH per nm², changing the group R"], "slab": "The slab was cut from a glass that learned NEP potentials quenched from the melt, and that r²SCAN+rVV10 relaxed to zero stress. Its lower part is held, and the cut bonds there are capped with H. The learned PET-MAD-S 1.6 annealed both the glass and the slab's top, and r²SCAN+rVV10 then chose among several forms. Here its cell has 31 Si, 46 N, 29 H, 2 O, 2 C and 3 F in all, on 1.16 nm², which makes 0.86 of the added species per nm². This is one patch of 1.2 nm² of one glass, whose sites differ from each other and from other patches'. Its top has tetrahedra that share an edge, which may be unusually reactive. The clean face is metastable, as a rearranged form of a slab of 105 atoms lies about 2.9 eV lower in r²SCAN+rVV10.", "definition": "A binding energy is the energy that takes one electron out of that atom's core shell, with the other electrons relaxed and the nuclei held, as in the main line of an X-ray photoelectron spectrum (XPS). It counts from the clean face's vacuum level, with the substrate's own lines held where they are on the clean face, as spectra are aligned in practice. A measured spectrum counts from the sample's Fermi level, and so lies several eV lower, so it's the distances between the lines here, the substrate's included, that compare with one. A shift is this line less the other, so that a positive one is a higher binding energy. Its initial-state part is the change in the depth of the shell's Kohn–Sham level without a hole, and its final-state part is the rest, which is negative where the hole is better screened. Satellites, multiplets and vibrations are left out.", "method": "Plane-wave PAW DFT in VASP 6.6.1, in r²SCAN, HSE06 and PBEsol, all on that one structure, with a cutoff of 450 eV, real-space projectors, Gaussian smearing of 0.05 eV, the Γ point, and the Coulomb kernel cut off across the vacuum. The PAW files are Si_GW, N_GW, H, O, C and F. Each energy is the difference of two self-consistent total energies, with and without the hole (ΔSCF). The hole is spherical and has no spin, and the rest of the core is frozen. The runs have no spin. The electron leaves the slab. Our own classical correction turns the thin slab, with a hole in every cell, into a thick solid with one hole. It treats the hole as a charge in a layered dielectric (after Komsa and Pasquarello, Phys. Rev. Lett. 110, 095505, 2013), whose permittivity is the slab's own answer to a field in r²SCAN. With a hole the bands' fillings are held, with few or no empty bands, so VASP's warnings of too few bands and of their order are expected. The energy is minimised until a step gains under 3 meV, or for at most 16 steps (twice, if those still gain over 30), in PBEsol from the ground state's orbitals, and then in each other functional from the last one's. That aims at the state which grows out of the ground state, though where the hole pulls an empty level down, electrons can drift into it. Charges are Bader's, from critic2, and count the hole's own. They're only a rough guide to a shift, since a hole makes its atom's basin swell, and the border between two atoms of one element moves easily. So a species' gain of Bader electrons overstates what the hole draws from the slab, most of all where its atom is bonded to the surface. A bond here is a distance within about 0.4 Å of the sum of two covalent radii.", "scale": "The calculation gives only differences, so each functional is made to match one measured line of each element, which no shift depends on: O 1s at 539.9 eV in H2O gas (as given by Ozaki et al., 2016); F 1s at 694.31 eV in HF gas (as given by Beach, 1985); C 1s at 290.84 eV in CH4 gas (as given by Wang and Chong, 2025); Si 2p3/2 at 107.1 eV in SiH4 gas (our estimate from the 107.3 eV that Ozaki et al., 2016 give for Si 2p, which we take for the doublet's centre); N 1s at 405.52 eV in NH3 gas (as given by Jana and Herbert, 2023).", "known_errors": "Our lab check was on OH, water and small molecules on oxides, half of them on TiO₂. r²SCAN missed 14 measured shifts between two lines of one element in one sample by 0.30 eV on average, or 11% of their mean size (HSE06 by 0.31 eV and PBEsol by 0.29 eV), and by 1.1 at most, and had the right sign in 14 of the 14 of 0.2 eV or more. It missed 4 distances between lines of unlike elements by 0.34 eV on average, or 0.16% (HSE06 by 0.26 eV and PBEsol by 0.53 eV), and by 0.5 at most. That met our own marks. It had no case like this one, with such a species on this sort of substrate, so these values' errors may be larger. On the molecules by which we chose the PAW files, r²SCAN's shifts differed on average from those of all-electron PySCF, whose whole core relaxes, by 0.03 eV for O (2%; 8 molecules; 0.05 eV in the final-state part alone), 0.03 eV for F (3%; 8 molecules; 0.01 eV in the final-state part alone), 0.05 eV for C (1%; 10 molecules; 0.03 eV in the final-state part alone), 0.18 eV for Si (7%; 6 molecules; 0.11 eV in the final-state part alone) and 0.04 eV for N (1%; 8 molecules; 0.02 eV in the final-state part alone). In tests on a few insulators and semiconductors, a line moved by 0.03 eV on average and 0.16 at most with the holes twice as far apart, at the same coverage (21 holes, in PBEsol); by 0.03 eV on average and 0.10 at most with a thicker slab (9 holes, in PBEsol); by 0.01 eV on average and 0.08 at most with a finer k-mesh (15 holes, in PBEsol); by 0.03 eV on average and 0.13 at most with a cutoff of 600 eV and exact projectors (9 holes, in r²SCAN). Between our thin slabs of one compound, the distance of the substrate's own lines from each other varies by up to about 0.4 eV (0.7 in SrTiO₃). No shift of a surface species from a free molecule was checked against measurements, and such a one also has the error of the face's vacuum level. The lines are for this coverage, and include the field of the species in the other cells. In three PBEsol tests outside metals, a quarter of the coverage moved a line by 0.14 to 0.37 eV, or 14 to 27% of the species' change to the vacuum level. A line also depends on its structure: bonds 0.02 Å shorter moved one molecule's Hf 4f by 0.22 eV.", "substrate": {"about": "Its own lines are of a hole on one atom near the clean slab's middle, which is only 5 Å under its outermost atoms, moved by their initial-state shifts to the mean of that element's atoms there.", "binding_energy_eV": {"Si 2p3/2": {"r²SCAN": 105.23, "HSE06": 105.27, "PBEsol": 105.11}, "N 1s": {"r²SCAN": 401.02, "HSE06": 401.07, "PBEsol": 401.17}}, "standard_deviation_of_those_atoms'_levels_in_r²SCAN_eV": {"Si": 0.29, "N": 0.36}, "electronic_permittivity_in_the_slab's_middle_in_r²SCAN": 4.0, "change_of_the_vacuum_level_from_the_clean_face's_in_r²SCAN_eV": 0.69}, "lines": [{"line": "O 1s", "atom": "O1", "which_is": "O in C2F3O2, bonded to C, and to Si of the surface", "atoms_like_it_with_itself": 1, "bond_lengths_ang": {"C": [1.31], "surface Si": [1.73]}, "height_over_the_clean_face's_outermost_heavy_atom_ang": 0.0, "binding_energy_eV": {"r²SCAN": 537.77, "HSE06": 537.76, "PBEsol": 537.74}, "shifts": [{"from": "free CF3COOH's O bonded to C", "eV": {"r²SCAN": -1.69, "HSE06": -1.74, "PBEsol": -1.74}, "initial-state_part_in_r²SCAN_eV": -0.08, "final-state_part_in_r²SCAN_eV": -1.61}], "in_r²SCAN": {"bader_charge_without_and_with_the_hole_e": [-1.37, -0.79], "species'_gain_of_bader_electrons_with_the_hole": 0.15, "correction_for_the_hole's_images_already_included_eV": 2.62}}, {"line": "F 1s", "atom": "F2", "which_is": "F in C2F3O2, bonded to C", "atoms_like_it_with_itself": 3, "bond_lengths_ang": {"C": [1.34]}, "height_over_the_clean_face's_outermost_heavy_atom_ang": 2.6, "binding_energy_eV": {"r²SCAN": 692.88, "HSE06": 692.94, "PBEsol": 692.81}, "shifts": [{"from": "free CF3COOH's F bonded to C", "eV": {"r²SCAN": -1.69, "HSE06": -1.68, "PBEsol": -1.73}, "initial-state_part_in_r²SCAN_eV": -0.76, "final-state_part_in_r²SCAN_eV": -0.93}], "in_r²SCAN": {"bader_charge_without_and_with_the_hole_e": [-0.65, 0.08], "species'_gain_of_bader_electrons_with_the_hole": 0.08, "correction_for_the_hole's_images_already_included_eV": 3.0}}, {"line": "C 1s", "atom": "C3", "which_is": "C in C2F3O2, bonded to 2 O and C", "atoms_like_it_with_itself": 1, "bond_lengths_ang": {"O": [1.2, 1.31], "C": [1.55]}, "height_over_the_clean_face's_outermost_heavy_atom_ang": 1.0, "binding_energy_eV": {"r²SCAN": null, "HSE06": null, "PBEsol": null}}, {"line": "O 1s", "atom": "O4", "which_is": "O in C2F3O2, bonded to C", "atoms_like_it_with_itself": 1, "bond_lengths_ang": {"C": [1.2]}, "height_over_the_clean_face's_outermost_heavy_atom_ang": 1.1, "rerun": "So r²SCAN and HSE06 were run again from r²SCAN's own ground state, which stops sooner, with less of that transfer, and those are the values here. Where a transfer is real, the first value may be the better one. PBEsol's correction for the images takes the new dipole too. At first r²SCAN gave 536.79 eV.", "doubt": "Its energy was slow to settle, probably as electrons drifted into a level that the hole pulls down. So every functional's value may include some or all of that transfer, and a measured line may be split, or lie higher. ", "binding_energy_eV": {"r²SCAN": 537.1, "HSE06": 537.11, "PBEsol": 537.05}, "shifts": [{"from": "free CF3COOH's O bonded to C", "eV": {"r²SCAN": -2.37, "HSE06": -2.38, "PBEsol": -2.43}, "initial-state_part_in_r²SCAN_eV": -0.89, "final-state_part_in_r²SCAN_eV": -1.48}], "in_r²SCAN": {"bader_charge_without_and_with_the_hole_e": [-1.17, -0.65], "species'_gain_of_bader_electrons_with_the_hole": 0.14, "correction_for_the_hole's_images_already_included_eV": 2.71}}, {"line": "C 1s", "atom": "C5", "which_is": "C in C2F3O2, bonded to 3 F and C", "atoms_like_it_with_itself": 1, "bond_lengths_ang": {"F": [1.33, 1.34, 1.34], "C": [1.55]}, "height_over_the_clean_face's_outermost_heavy_atom_ang": 2.1, "doubt": "Its energy was slow to settle, probably as electrons drifted into a level that the hole pulls down. So every functional's value may include some or all of that transfer, and a measured line may be split, or lie higher. ", "binding_energy_eV": {"r²SCAN": 297.18, "HSE06": 297.48, "PBEsol": 296.94}, "shifts": [{"from": "free CF3COOH's C bonded to 3 F and C", "eV": {"r²SCAN": -1.95, "HSE06": -1.91, "PBEsol": -1.98}, "initial-state_part_in_r²SCAN_eV": -0.86, "final-state_part_in_r²SCAN_eV": -1.09}], "in_r²SCAN": {"bader_charge_without_and_with_the_hole_e": [1.89, 0.94], "species'_gain_of_bader_electrons_with_the_hole": 0.11, "correction_for_the_hole's_images_already_included_eV": 2.92}}, {"line": "Si 2p3/2", "atom": "Si6", "which_is": "surface Si bonded to 3 N, and to O of the species", "atoms_like_it_with_itself": 1, "bond_lengths_ang": {"N": [1.69, 1.7, 1.73], "species O": [1.73]}, "height_over_the_clean_face's_outermost_heavy_atom_ang": -1.4, "binding_energy_eV": {"r²SCAN": 106.36, "HSE06": 106.41, "PBEsol": 106.19}, "shifts": [{"from": "the substrate's own line", "eV": {"r²SCAN": 1.13, "HSE06": 1.14, "PBEsol": 1.08}, "initial-state_part_in_r²SCAN_eV": 0.71, "final-state_part_in_r²SCAN_eV": 0.42}], "in_r²SCAN": {"bader_charge_without_and_with_the_hole_e": [3.12, 3.15], "correction_for_the_hole's_images_already_included_eV": 2.38}}, {"line": "N 1s", "atom": "N7", "which_is": "surface N bonded to H and 2 Si", "atoms_like_it_with_itself": 1, "bond_lengths_ang": {"H": [1.01], "Si": [1.69, 1.71]}, "hydrogen_bonds": ["donated to N, 2.06 Å from the H"], "height_over_the_clean_face's_outermost_heavy_atom_ang": -1.7, "binding_energy_eV": {"r²SCAN": 401.6, "HSE06": 401.62, "PBEsol": 401.66}, "shifts": [{"from": "the substrate's own line", "eV": {"r²SCAN": 0.59, "HSE06": 0.54, "PBEsol": 0.5}, "initial-state_part_in_r²SCAN_eV": 0.14, "final-state_part_in_r²SCAN_eV": 0.45}], "in_r²SCAN": {"bader_charge_without_and_with_the_hole_e": [-2.04, -1.59], "correction_for_the_hole's_images_already_included_eV": 2.29}}, {"line": "N 1s", "atom": "N8", "which_is": "surface N bonded to 3 Si", "atoms_like_it_with_itself": 1, "bond_lengths_ang": {"Si": [1.74, 1.77, 1.81]}, "height_over_the_clean_face's_outermost_heavy_atom_ang": -3.7, "binding_energy_eV": {"r²SCAN": 401.2, "HSE06": 401.25, "PBEsol": 401.32}, "shifts": [{"from": "the substrate's own line", "eV": {"r²SCAN": 0.18, "HSE06": 0.17, "PBEsol": 0.15}, "initial-state_part_in_r²SCAN_eV": 0.37, "final-state_part_in_r²SCAN_eV": -0.19}], "in_r²SCAN": {"bader_charge_without_and_with_the_hole_e": [-2.29, -1.72], "correction_for_the_hole's_images_already_included_eV": 2.17}}, {"line": "Si 2p3/2", "atom": "Si9", "which_is": "surface Si bonded to 4 N", "atoms_like_it_with_itself": 1, "bond_lengths_ang": {"N": [1.72, 1.74, 1.75, 1.77]}, "height_over_the_clean_face's_outermost_heavy_atom_ang": -3.6, "binding_energy_eV": {"r²SCAN": 105.53, "HSE06": 105.58, "PBEsol": 105.39}, "shifts": [{"from": "the substrate's own line", "eV": {"r²SCAN": 0.3, "HSE06": 0.31, "PBEsol": 0.28}, "initial-state_part_in_r²SCAN_eV": 0.3, "final-state_part_in_r²SCAN_eV": 0.0}], "in_r²SCAN": {"bader_charge_without_and_with_the_hole_e": [3.06, 2.97], "correction_for_the_hole's_images_already_included_eV": 2.17}}], "agreement_of_the_functionals": {"shifts_whose_sign_they_agree_on": 8, "shifts_whose_sign_they_disagree_on": 0, "their_mean_span": "0.06 eV, or 5% of the shifts' mean size"}, "clean_face's_top_atoms'_binding_energies_in_r²SCAN_eV": ["N bonded to 2 H and Si, 1.0 Å deep: 402.50", "Si bonded to 4 N, 2.6 Å deep: 105.38", "N bonded to H and 2 Si, 2.2 Å deep: 401.38", "N bonded to 3 Si, 3.2 Å deep: 400.43", "N bonded to 3 Si, 3.0 Å deep: 401.13"], "structure": {"about": "In Å, with z along the outward normal. The atoms with lines are numbered, and the rest of the species and the slab's nearest atoms follow.", "cell_ang": [[10.728, 0.0, 0.0], [0.593, 10.854, 0.0], [0.0, 0.0, 22.0]], "atoms": ["O1 0.00 0.00 0.00", "F2 -0.94 -0.34 2.58", "C3 0.81 -0.34 0.98", "O4 1.99 -0.12 1.06", "C5 0.04 -1.10 2.07", "Si6 0.58 0.88 -1.37", "N7 3.11 -2.73 -1.73", "N8 2.84 1.85 -3.65", "Si9 2.45 0.13 -3.57", "F 0.84 -1.47 3.06", "F -0.53 -2.21 1.56", "H 2.73 -1.85 -1.42", "Si 4.75 -2.79 -2.15", "N 0.84 2.45 -0.79", "N -0.73 0.82 -2.45", "Si 1.96 -3.92 -2.16", "N 1.15 -0.48 -4.52", "N 1.97 0.00 -1.90", "Si 2.26 2.70 -5.04", "N 3.71 -0.73 -4.40", "Si 4.27 2.37 -2.67", "H 2.72 0.10 -1.22", "H 0.24 2.83 -0.07", "H 1.73 2.93 -0.86", "H -0.43 -2.14 -1.22", "N 3.81 2.97 -5.84", "Si 1.41 0.16 -6.11", "N 2.77 -5.39 -2.40", "N 0.84 -4.04 -0.86", "N 1.29 -3.57 -3.70", "N 5.24 0.93 -2.50", "Si 5.24 -0.19 -3.86", "N 5.80 -2.55 -0.79", "N 5.21 -4.22 -3.00", "N 3.69 2.82 -1.08"]}, "run_times": ["the ground state of a slab in VASP, in PBEsol and then r²SCAN and then HSE06, with its answer to a field (113 atoms): 810 s on 16 vCPUs (AMD EPYC).", "a core hole of a slab in VASP, in PBEsol and then r²SCAN and then HSE06, 9 runs (113 atoms): 303 to 1,004 s each on 16 vCPUs (AMD EPYC, Intel Xeon).", "a core hole of a slab in VASP, in r²SCAN and then HSE06 (113 atoms): 474 s on 16 vCPUs (AMD EPYC)."]}